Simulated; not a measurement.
{"formula": "CuAlSe2", "space_group": "I-42d", "property": "relaxed structure and ground state", "method": {"name": "AM05", "program": "VASP 6.6.1", "in_general": "The crystal is relaxed with density functional theory in VASP, a plane-wave PAW code, using AM05, a GGA functional, with spin. DFT starts from a learned potential's guess (PET-MAD or PET-OMat) where that lies near the starting structure, and from the starting structure too where the guess goes far. A few collinear magnetic orders are tried wherever a moment survives, and the relaxation keeps the starting symmetry unless such an order lowers it. All this is at 0 K, for perfectly ordered crystals, without zero-point energy, spin–orbit coupling, a Hubbard U or long-range dispersion forces. VASP gives the energies, forces and stresses, and our own optimiser moves the atoms and the cell, with the stress corrected for the finite cutoff."}, "structure": {"cell": {"a": 5.572, "c": 11.044}, "sites": [["Cu", "4a", 0, 0, 0], ["Al", "4b", 0, 0, 0.5], ["Se", "8d", 0.2482, 0.25, 0.125]], "relaxed_in": "AM05", "starting_structure": "a measured one from the Crystallography Open Database", "before_relaxation": {"space_group": "I-42d", "cell": {"a": 5.617, "c": 10.922}, "sites": [["Cu", "4a", 0, 0, 0], ["Al", "4b", 0, 0, 0.5], ["Se", "8d", 0.26, 0.25, 0.125]]}}, "values": {"volume_Å3_per_atom": 21.43, "density_g_per_cm3": 4.81, "formation_energy_eV_per_atom": -0.577, "band_gap_eV": 0.98, "least_direct_gap_eV": 0.98, "magnetic_order": "none"}, "measured": ["Measured at an unlisted temperature: a = 5.617 Å and c = 10.922 Å (Hahn et al., Zeitschrift für anorganische und allgemeine Chemie 271, 153, 1953; COD 1542202). The relaxed volume is 0.5% smaller. In the measured cell, the relaxed fractional coordinates put every atom within 0.07 Å of its measured place."], "notes_on_the_results": {"notes": ["Relaxed CuAlSe₂: space group I-42d, 8 atoms in the primitive cell, 21.43 Å³ per atom, 4.81 g/cm³", "Neighbours: Cu has 4 Se at 2.40 Å [CuSe₄ tetrahedron]. Al has 4 Se at 2.41 Å [AlSe₄ tetrahedron]. Se has 2 Cu at 2.40 Å and 2 Al at 2.41 Å. The shortest Cu–Cu distance is 3.92 Å, Cu–Al 3.92 Å and Al–Al 3.92 Å.", "Formation energy: −0.577 eV per atom, from fcc Cu (space group Fm-3m), fcc Al (space group Fm-3m) and trigonal Se (space group P3_121).", "Magnetism: no moments survive from a start with parallel spins.", "Band gap (AM05): 0.98 eV, direct, at Γ."]}, "run_times": {"this_calculation": ["VASP, AM05 single point, 3 runs (8 atoms): from 22 s (128 k-points) to 24 s (147 k-points) on 16 vCPUs (Intel Xeon), summing to 70 s.", "The learned potential PET-OMat, finite-difference Hessian to precondition DFT's relaxation (8 atoms): 9 s on 4 vCPUs (AMD EPYC).", "VASP, AM05 relaxation (8 atoms, 75 k-points, 3 steps): 32 s on 16 vCPUs (Intel Xeon).", "VASP, AM05 single point with band energies (8 atoms, 147 k-points, bands at 93 k-points): 49 s on 16 vCPUs (Intel Xeon).", "Together these used 41 vCPU-minutes."]}}